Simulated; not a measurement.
{"formula": "Cs2ThBrCl5", "space_group": "I4mm", "property": "orbital make-up of the electronic states", "method": {"name": "r²SCAN+rVV10, with Löwdin's projections of the states", "program": "our DFT code", "known_error": "In our tests on 61 crystals, our DFT code and VASP agreed within 0.05 eV on a centre and 1 point on a share nine times in ten, but another choice of orbitals often changes a share by 10 to 60% of itself, and typically moves a centre by 0.1 eV, or by 0.3 for an early metal's d and 0.7 for a metal's p."}, "notes": ["Our DFT code projects the states on free atoms' orbitals, made orthogonal by Löwdin's method, and our own script averages over energy, so counts and shares are approximate.", "A shell's centre is the mean energy of the middle 80% of its filled states, over all its element's atoms, and its marks are the means around their 10% and 90% points. Its count includes its share of the bonds, so a formally empty shell has one too.", "Energies are from the valence-band top, and states are counted down to −12 eV, or −17 for Cs 5p, Th 6d, Br 4p and Cl 3p. A shell may have gaps between its marks, so its centre is a mean and needn't be a level. Weight in a distant band can pull a mark far out, and the centre too.", "The shares of the highest filled and the lowest empty state are means over any states that are degenerate with them. Those within 0.3 eV can differ, since a flatter band nearby can outweigh that state.", "In reality the 5f states of Th are much changed by spin–orbit coupling and by correlation, which are left out, so their figures are only a rough guide.", "The rest of the states lies in shells that aren't named, such as most elements' outer s, or in no orbital, as between the atoms. Most metals' empty p shells aren't projected on, so their neighbours' counts and shares take in part of that weight.", "The empty d shell of Cs isn't projected on, so the other atoms' shares take in part of that weight.", "The d shell of Th is wide enough to take in part of the neighbours' states, so its weight in the filled states can be too high.", "The f shell of Th is empty in the free atom, so its count is mixed in from other states, and its weight in the filled states depends much on the projection.", "r²SCAN puts the empty f levels of Th too low, so their share of the lowest empty states can be too high.", "These states are calculated without spin–orbit coupling, which would split Br 4p, Cs 5p, Th 5f and Th 6d.", "The remaining notes are on the crystal's structure and ground state.", "The gap of a halide in r²SCAN+rVV10 is typically 25 to 35% too narrow, by our tests.", "With spin–orbit coupling a gap in r²SCAN+rVV10 is usually too narrow, so it needn't be nearer the real one than the gap without."], "caution": "The crystal's structure or ground state is in some doubt; see the notes after the results.", "structure": {"cell": {"a": 7.571, "c": 10.73}, "sites": [["Cs", "4b", 0, 0.5, 0], ["Th", "2a", 0, 0, 0.2489], ["Br", "2a", 0, 0, 0.5137], ["Cl", "2a", 0, 0, -0.0006], ["Cl", "8c", 0.2499, 0.2499, 0.2521]], "relaxed_in": "r²SCAN+rVV10", "starting_structure": "a calculated one from the Alexandria database"}, "values": {"filled_shells": {"Cs 5p": {"electrons_per_atom": 6.0, "centre_eV": -6.18, "lower_mark_eV": -6.2, "upper_mark_eV": -6.1}, "Th 6d": {"electrons_per_atom": 2.1, "centre_eV": null, "lower_mark_eV": null, "upper_mark_eV": -1.4}, "Th 5f": {"electrons_per_atom": 0.7, "centre_eV": -0.86, "lower_mark_eV": -1.4, "upper_mark_eV": -0.3}, "Br 4p": {"electrons_per_atom": 5.5, "centre_eV": -0.62, "lower_mark_eV": -1.9, "upper_mark_eV": -0.1}, "Cl 3p": {"electrons_per_atom": 5.5, "centre_eV": -1.29, "lower_mark_eV": -2.2, "upper_mark_eV": -0.5}}, "shares_within_0.3_eV_of_the_valence_band_top_percent": {"Br 4p": 59, "Cl 3p": 36, "Th 5f": 2, "Th 6d": 1, "the rest": 2}, "shares_within_0.3_eV_of_the_conduction_band_bottom_percent": {"Th 5f": 93, "Th 6d": 2, "Cl 3p": 2, "Br 4p": 1, "the rest": 3}, "shares_of_the_highest_filled_state_percent": {"Br 4p": 62, "Cl 3p": 36, "Th 5f": 1, "the rest": 1}, "shares_of_the_lowest_empty_state_percent": {"Th 5f": 96, "the rest": 4}}, "ground_state": {"method": "r²SCAN+rVV10", "program": "our DFT code", "energy_above_hull_meV_per_atom": 29, "magnetic_order": "none"}, "notes_on_the_results": {"notes": ["Part of Th 6d lies far down, among the s bands, which pull its lower mark down to −13.5 eV, and can pull its centre too, which comes out at −3.71 eV, so neither is given as a value.", "The highest energy at which Cs 5p holds most of the states is −6.11 eV, and the next band begins 3.45 eV above that.", "The remaining notes are on the crystal's structure and ground state.", "Another structure of this formula, one from our own calculations in space group Ama2, lies 26 meV per atom below the crystal."]}, "run_times": {"this_property": ["Our DFT code, r²SCAN+rVV10 single point with density of states (9 atoms, 5×5×5 k-mesh, 11×11×11 k-mesh for the density of states): 36 s on 16 vCPUs (Intel Xeon)."]}}